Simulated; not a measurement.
{"material": "amorphous B₀.₅Ga₀.₅O₁.₀₉N₀.₂₇ on 4H-SiC", "family": "amorphous insulators on GaN and silicon carbide", "design": {"channel": "4H-SiC", "host": "Ga", "guest": "B", "share": 0.5, "nitrogen": 0.2}, "what": "one periodic stack of amorphous B₀.₅Ga₀.₅O₁.₀₉N₀.₂₇ and 4H-SiC(0001), with two interfaces", "formula": "Ga26B26C120H24N16O66Si120", "method": "Quenched from the melt with the learned potential PET-MAD, and partly relaxed in r²SCAN with the channel's inner planes held. The barriers use this stack's line-up, HSE06 edges for the channel, and dielectric-dependent PBE0 edges for the vibrating glass. The channel is two mirrored halves, whose backs are capped with hydrogen and face each other across a gap.", "check_against_measurements": {"summary": "Barriers for holes were compared with 18 photoemission values from three groups, mostly of simple oxides on GaN. A change of insulator within one group's values was 0.63 eV off, against 1.03 eV for predicting no change, but among the metal oxides alone it was hardly better than predicting no change. Barriers for electrons failed the same check (1.6 eV off, no better than no change), and oxynitrides, the interface's own dipole and the other properties are unchecked.", "properties": {"barrier for holes": {"bar": "missed, with an error in a change of 0.63 eV, where 0.5 was allowed and predicting no change gives 1.03", "least_change_taken_as_resolved": "0.65 eV"}}, "failed": {"barrier for electrons": "an error in a change of 1.63 eV, against a bar of 0.50 and 1.60 for predicting no change"}}, "known_limit": "Against 12 measured cases on GaN and SiC, ten of this method's conduction edges were within about 0.8 eV, as often high as low. MgO's was about 3 eV too low, and that of an oxide of Al and Ti 1.5 eV too high. So a change in the barrier for electrons between insulators was no better than predicting none.", "caveats": ["By our own rule, a cell is partly crystallised if its cations' strongest Bragg peak is over half a perfect crystal's. Glassy ones have 0.15 to 0.4 of it, and some lie between.", "The hybrid's gaps of these glasses can miss those of real films by about 2 eV either way. Silica's is 9.9 eV against a measured 8.9 (Afanas'ev and Stesmans, 2000), and MgO's barriers on GaN are 2.3 eV for holes and 0.1 for electrons, against a measured 1.2 and 2.8 (Supardan and colleagues, 2019)."], "quench_ps": 13.8, "partly_crystallised": false, "strongest_bragg_peak_of_the_cations": 0.213, "barriers_ev": {"electrons": 1.346, "holes": 1.109}, "r2scan_gap_at_one_k_point_ev": 2.093, "largest_force_left_ev_angstrom": 0.295, "structure_from_learned_potential": {"lattice_angstrom": [[9.228, 5.328, 0.0], [-9.228, 5.328, 0.0], [0.0, 0.0, 46.002]], "sites_fractional": [["Si", 0.9993, 0.4985, 0.5979], ["Si", 0.1728, 0.8418, 0.5965], ["Si", 0.9997, 0.0016, 0.5959], ["Si", 0.1687, 0.3391, 0.5961], ["Si", 0.3424, 0.6742, 0.596], ["Si", 0.3345, 0.1653, 0.5935], ["Si", 0.4987, 0.5007, 0.5975], ["Si", 0.6661, 0.8337, 0.5939], ["Si", 0.5046, 0.0037, 0.5949], ["Si", 0.6651, 0.3338, 0.5963], ["Si", 0.8336, 0.6693, 0.5972], ["Si", 0.8377, 0.1701, 0.5907], ["C", 0.1691, 0.6696, 0.5851], ["C", 0.3373, 0.001, 0.5808], ["C", 0.1671, 0.17, 0.5828], ["C", 0.3351, 0.5037, 0.5828], ["C", 0.5025, 0.8377, 0.5809], ["C", 0.5009, 0.3356, 0.5826], ["C", 0.6665, 0.6661, 0.5825], ["C", 0.8342, 0.9989, 0.5811], ["C", 0.6679, 0.1708, 0.5812], ["C", 0.8336, 0.5011, 0.5838], ["C", 0.0023, 0.8355, 0.5831], ["C", 0.0055, 0.3388, 0.5809], ["Si", 0.1669, 0.6671, 0.5421], ["Si", 0.3339, 0.9996, 0.5404], ["Si", 0.1663, 0.1674, 0.5411], ["Si", 0.3337, 0.5006, 0.5413], ["Si", 0.4999, 0.8339, 0.5404], ["Si", 0.5007, 0.3343, 0.5411], ["Si", 0.6664, 0.6659, 0.5413], ["Si", 0.8335, 0.9989, 0.5403], ["Si", 0.6661, 0.1677, 0.5403], ["Si", 0.8332, 0.5, 0.5418], ["Si", 0.0003, 0.8335, 0.5415], ["Si", 0.0018, 0.3353, 0.5404], ["C", 0.1667, 0.5, 0.5274], ["C", 0.3333, 0.8333, 0.5274], ["C", 0.1667, 1.0, 0.5274], ["C", 0.3333, 0.3333, 0.5274], ["C", 0.5, 0.6667, 0.5274], ["C", 0.5, 0.1667, 0.5274], ["C", 0.6667, 0.5, 0.5274], ["C", 0.8333, 0.8333, 0.5274], ["C", 0.6667, 1.0, 0.5274], ["C", 0.8333, 0.3333, 0.5274], ["C", 0.0, 0.6667, 0.5274], ["C", 0.0, 0.1667, 0.5274], ["Si", 0.1667, 0.5, 0.4863], ["Si", 0.3333, 0.8333, 0.4863], ["Si", 0.1667, 1.0, 0.4863], ["Si", 0.3333, 0.3333, 0.4863], ["Si", 0.5, 0.6667, 0.4863], ["Si", 0.5, 0.1667, 0.4863], ["Si", 0.6667, 0.5, 0.4863], ["Si", 0.8333, 0.8333, 0.4863], ["Si", 0.6667, 1.0, 0.4863], ["Si", 0.8333, 0.3333, 0.4863], ["Si", 0.0, 0.6667, 0.4863], ["Si", 0.0, 0.1667, 0.4863], ["C", 0.1667, 0.6667, 0.4725], ["C", 0.3333, 0.0, 0.4725], ["C", 0.1667, 0.1667, 0.4725], ["C", 0.3333, 0.5, 0.4725], ["C", 0.5, 0.8333, 0.4725], ["C", 0.5, 0.3333, 0.4725], ["C", 0.6667, 0.6667, 0.4725], ["C", 0.8333, 0.0, 0.4725], ["C", 0.6667, 0.1667, 0.4725], ["C", 0.8333, 0.5, 0.4725], ["C", 0.0, 0.8333, 0.4725], ["C", 0.0, 0.3333, 0.4725], ["Si", 0.1667, 0.6667, 0.4315], ["Si", 0.3333, 0.0, 0.4315], ["Si", 0.1667, 0.1667, 0.4315], ["Si", 0.3333, 0.5, 0.4315], ["Si", 0.5, 0.8333, 0.4315], ["Si", 0.5, 0.3333, 0.4315], ["Si", 0.6667, 0.6667, 0.4315], ["Si", 0.8333, 0.0, 0.4315], ["Si", 0.6667, 0.1667, 0.4315], ["Si", 0.8333, 0.5, 0.4315], ["Si", 0.0, 0.8333, 0.4315], ["Si", 0.0, 0.3333, 0.4315], ["C", 1.0, 0.5, 0.418], ["C", 0.1667, 0.8333, 0.418], ["C", 0.0, 0.0, 0.418], ["C", 0.1667, 0.3333, 0.418], ["C", 0.3333, 0.6667, 0.418], ["C", 0.3333, 0.1667, 0.418], ["C", 0.5, 0.5, 0.418], ["C", 0.6667, 0.8333, 0.418], ["C", 0.5, 1.0, 0.418], ["C", 0.6667, 0.3333, 0.418], ["C", 0.8333, 0.6667, 0.418], ["C", 0.8333, 0.1667, 0.418], ["Si", 1.0, 0.5, 0.3768], ["Si", 0.1667, 0.8333, 0.3768], ["Si", 0.0, 0.0, 0.3768], ["Si", 0.1667, 0.3333, 0.3768], ["Si", 0.3333, 0.6667, 0.3768], ["Si", 0.3333, 0.1667, 0.3768], ["Si", 0.5, 0.5, 0.3768], ["Si", 0.6667, 0.8333, 0.3768], ["Si", 0.5, 1.0, 0.3768], ["Si", 0.6667, 0.3333, 0.3768], ["Si", 0.8333, 0.6667, 0.3768], ["Si", 0.8333, 0.1667, 0.3768], ["C", 0.1667, 0.6667, 0.3631], ["C", 0.3333, 0.0, 0.3631], ["C", 0.1667, 0.1667, 0.3631], ["C", 0.3333, 0.5, 0.3631], ["C", 0.5, 0.8333, 0.3631], ["C", 0.5, 0.3333, 0.3631], ["C", 0.6667, 0.6667, 0.3631], ["C", 0.8333, 0.0, 0.3631], ["C", 0.6667, 0.1667, 0.3631], ["C", 0.8333, 0.5, 0.3631], ["C", 0.0, 0.8333, 0.3631], ["C", 0.0, 0.3333, 0.3631], ["H", 0.1667, 0.6667, 0.3398], ["H", 0.3333, 0.0, 0.3398], ["H", 0.1667, 0.1667, 0.3398], ["H", 0.3333, 0.5, 0.3398], ["H", 0.5, 0.8333, 0.3398], ["H", 0.5, 0.3333, 0.3398], ["H", 0.6667, 0.6667, 0.3398], ["H", 0.8333, 0.0, 0.3398], ["H", 0.6667, 0.1667, 0.3398], ["H", 0.8333, 0.5, 0.3398], ["H", 0.0, 0.8333, 0.3398], ["H", 0.0, 0.3333, 0.3398], ["Si", 0.9979, 0.5058, 0.0008], ["Si", 0.1634, 0.8379, 0.9986], ["Si", 0.9967, 0.0126, 0.9999], ["Si", 0.1684, 0.3446, 0.0013], ["Si", 0.3275, 0.6604, 0.9987], ["Si", 0.3349, 0.1732, 0.9996], ["Si", 0.5012, 0.5028, 0.0014], ["Si", 0.6613, 0.833, 0.0034], ["Si", 0.4959, 0.001, 0.9991], ["Si", 0.6675, 0.3295, 0.9995], ["Si", 0.8275, 0.6788, 0.9992], ["Si", 0.8298, 0.1669, 0.0013], ["C", 0.1656, 0.6711, 0.0129], ["C", 0.3313, 0.0036, 0.0124], ["C", 0.1679, 0.1739, 0.0129], ["C", 0.3349, 0.5033, 0.0151], ["C", 0.4928, 0.8332, 0.0127], ["C", 0.5029, 0.3346, 0.0134], ["C", 0.6638, 0.669, 0.0155], ["C", 0.8289, 0.0015, 0.0149], ["C", 0.6631, 0.1646, 0.0141], ["C", 0.829, 0.5058, 0.0117], ["C", 0.9985, 0.8414, 0.0122], ["C", 0.9973, 0.3371, 0.0141], ["Si", 0.1668, 0.6677, 0.0544], ["Si", 0.333, 0.0006, 0.0543], ["Si", 0.1672, 0.1679, 0.0545], ["Si", 0.3336, 0.5008, 0.0554], ["Si", 0.498, 0.8331, 0.0546], ["Si", 0.5008, 0.3332, 0.0547], ["Si", 0.6664, 0.6667, 0.0557], ["Si", 0.8329, 0.0004, 0.0555], ["Si", 0.6657, 0.166, 0.055], ["Si", 0.8321, 0.5012, 0.0542], ["Si", 0.9998, 0.8348, 0.0541], ["Si", 0.9997, 0.3342, 0.055], ["C", 0.1667, 0.5, 0.0683], ["C", 0.3333, 0.8333, 0.0683], ["C", 0.1667, 1.0, 0.0683], ["C", 0.3333, 0.3333, 0.0683], ["C", 0.5, 0.6667, 0.0683], ["C", 0.5, 0.1667, 0.0683], ["C", 0.6667, 0.5, 0.0683], ["C", 0.8333, 0.8333, 0.0683], ["C", 0.6667, 1.0, 0.0683], ["C", 0.8333, 0.3333, 0.0683], ["C", 0.0, 0.6667, 0.0683], ["C", 0.0, 0.1667, 0.0683], ["Si", 0.1667, 0.5, 0.1095], ["Si", 0.3333, 0.8333, 0.1095], ["Si", 0.1667, 1.0, 0.1095], ["Si", 0.3333, 0.3333, 0.1095], ["Si", 0.5, 0.6667, 0.1095], ["Si", 0.5, 0.1667, 0.1095], ["Si", 0.6667, 0.5, 0.1095], ["Si", 0.8333, 0.8333, 0.1095], ["Si", 0.6667, 1.0, 0.1095], ["Si", 0.8333, 0.3333, 0.1095], ["Si", 0.0, 0.6667, 0.1095], ["Si", 0.0, 0.1667, 0.1095], ["C", 0.1667, 0.6667, 0.1232], ["C", 0.3333, 0.0, 0.1232], ["C", 0.1667, 0.1667, 0.1232], ["C", 0.3333, 0.5, 0.1232], ["C", 0.5, 0.8333, 0.1232], ["C", 0.5, 0.3333, 0.1232], ["C", 0.6667, 0.6667, 0.1232], ["C", 0.8333, 0.0, 0.1232], ["C", 0.6667, 0.1667, 0.1232], ["C", 0.8333, 0.5, 0.1232], ["C", 0.0, 0.8333, 0.1232], ["C", 0.0, 0.3333, 0.1232], ["Si", 0.1667, 0.6667, 0.1642], ["Si", 0.3333, 0.0, 0.1642], ["Si", 0.1667, 0.1667, 0.1642], ["Si", 0.3333, 0.5, 0.1642], ["Si", 0.5, 0.8333, 0.1642], ["Si", 0.5, 0.3333, 0.1642], ["Si", 0.6667, 0.6667, 0.1642], ["Si", 0.8333, 0.0, 0.1642], ["Si", 0.6667, 0.1667, 0.1642], ["Si", 0.8333, 0.5, 0.1642], ["Si", 0.0, 0.8333, 0.1642], ["Si", 0.0, 0.3333, 0.1642], ["C", 1.0, 0.5, 0.1778], ["C", 0.1667, 0.8333, 0.1778], ["C", 0.0, 0.0, 0.1778], ["C", 0.1667, 0.3333, 0.1778], ["C", 0.3333, 0.6667, 0.1778], ["C", 0.3333, 0.1667, 0.1778], ["C", 0.5, 0.5, 0.1778], ["C", 0.6667, 0.8333, 0.1778], ["C", 0.5, 1.0, 0.1778], ["C", 0.6667, 0.3333, 0.1778], ["C", 0.8333, 0.6667, 0.1778], ["C", 0.8333, 0.1667, 0.1778], ["Si", 1.0, 0.5, 0.2189], ["Si", 0.1667, 0.8333, 0.2189], ["Si", 0.0, 0.0, 0.2189], ["Si", 0.1667, 0.3333, 0.2189], ["Si", 0.3333, 0.6667, 0.2189], ["Si", 0.3333, 0.1667, 0.2189], ["Si", 0.5, 0.5, 0.2189], ["Si", 0.6667, 0.8333, 0.2189], ["Si", 0.5, 1.0, 0.2189], ["Si", 0.6667, 0.3333, 0.2189], ["Si", 0.8333, 0.6667, 0.2189], ["Si", 0.8333, 0.1667, 0.2189], ["C", 0.1667, 0.6667, 0.2326], ["C", 0.3333, 0.0, 0.2326], ["C", 0.1667, 0.1667, 0.2326], ["C", 0.3333, 0.5, 0.2326], ["C", 0.5, 0.8333, 0.2326], ["C", 0.5, 0.3333, 0.2326], ["C", 0.6667, 0.6667, 0.2326], ["C", 0.8333, 0.0, 0.2326], ["C", 0.6667, 0.1667, 0.2326], ["C", 0.8333, 0.5, 0.2326], ["C", 0.0, 0.8333, 0.2326], ["C", 0.0, 0.3333, 0.2326], ["H", 0.1667, 0.6667, 0.2559], ["H", 0.3333, 0.0, 0.2559], ["H", 0.1667, 0.1667, 0.2559], ["H", 0.3333, 0.5, 0.2559], ["H", 0.5, 0.8333, 0.2559], ["H", 0.5, 0.3333, 0.2559], ["H", 0.6667, 0.6667, 0.2559], ["H", 0.8333, 0.0, 0.2559], ["H", 0.6667, 0.1667, 0.2559], ["H", 0.8333, 0.5, 0.2559], ["H", 0.0, 0.8333, 0.2559], ["H", 0.0, 0.3333, 0.2559], ["N", 0.5579, 0.8697, 0.9105], ["N", 0.3256, 0.6401, 0.9614], ["O", 0.4929, 0.3044, 0.9176], ["O", 0.1169, 0.4882, 0.9258], ["O", 0.2526, 0.038, 0.6732], ["O", 0.7381, 0.3521, 0.697], ["O", 0.2985, 0.4396, 0.9217], ["B", 0.5198, 0.7663, 0.6446], ["B", 0.6617, 0.6259, 0.8718], ["N", 0.8516, 0.3932, 0.8249], ["B", 0.4797, 0.9248, 0.8941], ["O", 0.8599, 0.3563, 0.9272], ["B", 0.7457, 0.784, 0.9509], ["O", 0.4326, 0.5648, 0.7797], ["N", 0.7784, 0.1462, 0.7385], ["N", 0.6779, 0.536, 0.6861], ["B", 0.0916, 0.2671, 0.7814], ["Ga", 0.9879, 0.3233, 0.652], ["O", 0.8094, 0.6899, 0.8708], ["Ga", 0.1964, 0.76, 0.7993], ["Ga", 0.0518, 0.6681, 0.7384], ["B", 0.1144, 0.9217, 0.7373], ["Ga", 0.5119, 0.1631, 0.8602], ["Ga", 0.787, 0.7178, 0.6667], ["O", 0.6495, 0.8268, 0.6298], ["Ga", 0.8505, 0.2733, 0.7088], ["O", 0.7783, 0.0036, 0.8845], ["Ga", 0.834, 0.4928, 0.7916], ["N", 0.4198, 0.2647, 0.7812], ["O", 0.898, 0.9, 0.678], ["O", 0.648, 0.3123, 0.6339], ["O", 0.5195, 0.4533, 0.7307], ["O", 0.8162, 0.1789, 0.6741], ["O", 0.1954, 0.879, 0.632], ["B", 0.5647, 0.3957, 0.8937], ["Ga", 0.2777, 0.6592, 0.8626], ["B", 0.7042, 0.9043, 0.9059], ["Ga", 0.4612, 0.1179, 0.7909], ["B", 0.7889, 0.2698, 0.951], ["O", 0.5879, 0.5341, 0.895], ["O", 0.0234, 0.1282, 0.7886], ["O", 0.3531, 0.1903, 0.9636], ["Ga", 0.8288, 0.0105, 0.7979], ["N", 0.7319, 0.5901, 0.7831], ["N", 0.1012, 0.8445, 0.8421], ["B", 0.2363, 0.9665, 0.8315], ["B", 0.1737, 0.5061, 0.7044], ["O", 0.7262, 0.8888, 0.7664], ["B", 0.7524, 0.2395, 0.8206], ["N", 0.7685, 0.8322, 0.9222], ["N", 0.8381, 0.1761, 0.9634], ["O", 0.1629, 0.3515, 0.6332], ["O", 0.7445, 0.3289, 0.7661], ["B", 0.2614, 0.014, 0.6444], ["Ga", 0.9293, 0.8422, 0.843], ["B", 0.7848, 0.4937, 0.6991], ["O", 0.6967, 0.7044, 0.7226], ["O", 0.9826, 0.048, 0.9655], ["O", 0.5372, 0.7753, 0.674], ["O", 0.5862, 0.6578, 0.852], ["Ga", 0.4779, 0.8036, 0.9459], ["N", 0.2902, 0.9588, 0.804], ["O", 0.0339, 0.6219, 0.7778], ["O", 0.354, 0.3002, 0.6776], ["Ga", 0.7893, 0.7526, 0.7588], ["O", 0.099, 0.1387, 0.6739], ["B", 0.9233, 0.0642, 0.8772], ["O", 0.5969, 0.1801, 0.8243], ["O", 0.9093, 0.5957, 0.711], ["O", 0.8301, 0.6677, 0.6323], ["Ga", 0.2417, 0.5188, 0.7646], ["O", 0.1692, 0.0657, 0.7312], ["B", 0.4399, 0.7144, 0.6971], ["O", 0.6537, 0.8198, 0.9671], ["O", 0.5686, 0.0696, 0.7658], ["Ga", 0.1055, 0.3353, 0.8976], ["Ga", 0.6817, 0.156, 0.6471], ["B", 0.9928, 0.0089, 0.6611], ["O", 0.3149, 0.0659, 0.8542], ["O", 0.0018, 0.2028, 0.8681], ["O", 0.1798, 0.6335, 0.8287], ["O", 0.3301, 0.1429, 0.6287], ["O", 0.2768, 0.9893, 0.9214], ["O", 0.9828, 0.8359, 0.7507], ["Ga", 0.5445, 0.4586, 0.772], ["Ga", 0.5511, 0.3908, 0.658], ["O", 0.1635, 0.4657, 0.8663], ["Ga", 0.0406, 0.434, 0.8309], ["O", 0.9934, 0.5136, 0.9655], ["O", 0.5184, 0.0099, 0.6309], ["O", 0.1902, 0.8526, 0.7307], ["O", 0.1562, 0.8427, 0.9633], ["B", 0.9904, 0.4594, 0.9388], ["O", 0.1799, 0.3721, 0.9663], ["N", 0.0581, 0.7776, 0.9125], ["O", 0.1537, 0.5515, 0.7319], ["O", 0.3832, 0.6929, 0.6317], ["O", 0.7929, 0.1431, 0.8139], ["O", 0.9829, 0.9737, 0.8775], ["O", 0.5293, 0.0761, 0.896], ["O", 0.843, 0.1771, 0.6256], ["O", 0.68, 0.2932, 0.9635], ["B", 0.4427, 0.6874, 0.7927], ["O", 0.49, 0.9914, 0.9623], ["O", 0.6006, 0.3503, 0.8701], ["O", 0.4736, 0.7903, 0.7223], ["N", 0.3478, 0.8333, 0.8793], ["O", 0.5301, 0.7675, 0.8146], ["O", 0.3343, 0.7103, 0.7811], ["O", 0.813, 0.717, 0.9644], ["B", 0.2383, 0.494, 0.945], ["Ga", 0.2731, 0.2049, 0.7557], ["Ga", 0.3937, 0.3641, 0.9422], ["B", 0.1602, 0.8694, 0.934], ["B", 0.6424, 0.762, 0.8298], ["Ga", 0.4569, 0.1207, 0.9347], ["O", 0.9915, 0.4782, 0.633], ["N", 0.4869, 0.4914, 0.6346], ["B", 0.9477, 0.1414, 0.95], ["Ga", 0.6315, 0.9461, 0.7397], ["O", 0.5135, 0.5063, 0.9664], ["Ga", 0.3295, 0.4601, 0.6587], ["Ga", 0.9106, 0.8108, 0.9041], ["O", 0.1096, 0.3898, 0.7959], ["O", 0.0477, 0.3945, 0.6919], ["N", 0.3126, 0.5679, 0.6907], ["O", 0.9927, 0.0011, 0.6313], ["B", 0.2374, 0.1607, 0.6765], ["B", 0.62, 0.5638, 0.7152], ["N", 0.7894, 0.8607, 0.8241], ["B", 0.7021, 0.1926, 0.7577], ["O", 0.1801, 0.3176, 0.756], ["O", 0.0064, 0.1853, 0.9241], ["Ga", 0.1895, 0.8737, 0.8803]]}, "structure_after_r2scan": {"lattice_angstrom": [[9.228, 5.328, 0.0], [-9.228, 5.328, 0.0], [0.0, 0.0, 46.002]], "sites_fractional": [["Si", 0.0012, 0.4966, 0.5982], ["Si", 0.1735, 0.8394, 0.5962], ["Si", 0.9985, 0.999, 0.5965], ["Si", 0.1691, 0.3354, 0.5954], ["Si", 0.3426, 0.672, 0.5962], ["Si", 0.335, 0.1626, 0.5934], ["Si", 0.4997, 0.4989, 0.5972], ["Si", 0.6661, 0.8325, 0.5942], ["Si", 0.5074, 0.0036, 0.5959], ["Si", 0.6658, 0.3311, 0.5955], ["Si", 0.8341, 0.666, 0.5969], ["Si", 0.8356, 0.1701, 0.5908], ["C", 0.1698, 0.668, 0.5849], ["C", 0.3387, 0.9993, 0.5809], ["C", 0.1671, 0.1665, 0.5828], ["C", 0.3353, 0.5019, 0.5826], ["C", 0.5025, 0.8364, 0.5811], ["C", 0.5007, 0.3334, 0.5822], ["C", 0.6677, 0.6655, 0.5824], ["C", 0.8343, 0.9991, 0.5817], ["C", 0.667, 0.1684, 0.5803], ["C", 0.8351, 0.499, 0.5835], ["C", 0.0025, 0.8339, 0.5832], ["C", 0.006, 0.3365, 0.5808], ["Si", 0.1671, 0.6667, 0.5421], ["Si", 0.3346, 0.9994, 0.5406], ["Si", 0.1662, 0.1665, 0.5412], ["Si", 0.3337, 0.5004, 0.5413], ["Si", 0.4999, 0.834, 0.5407], ["Si", 0.5005, 0.3338, 0.5411], ["Si", 0.6665, 0.6658, 0.5414], ["Si", 0.8335, 0.999, 0.5406], ["Si", 0.6655, 0.1668, 0.5402], ["Si", 0.8337, 0.4996, 0.5418], ["Si", 0.0003, 0.8333, 0.5416], ["Si", 0.0019, 0.3349, 0.5405], ["C", 0.1667, 0.5, 0.5274], ["C", 0.3333, 0.8333, 0.5274], ["C", 0.1667, 1.0, 0.5274], ["C", 0.3333, 0.3333, 0.5274], ["C", 0.5, 0.6667, 0.5274], ["C", 0.5, 0.1667, 0.5274], ["C", 0.6667, 0.5, 0.5274], ["C", 0.8333, 0.8333, 0.5274], ["C", 0.6667, 1.0, 0.5274], ["C", 0.8333, 0.3333, 0.5274], ["C", 0.0, 0.6667, 0.5274], ["C", 0.0, 0.1667, 0.5274], ["Si", 0.1667, 0.5, 0.4863], ["Si", 0.3333, 0.8333, 0.4863], ["Si", 0.1667, 1.0, 0.4863], ["Si", 0.3333, 0.3333, 0.4863], ["Si", 0.5, 0.6667, 0.4863], ["Si", 0.5, 0.1667, 0.4863], ["Si", 0.6667, 0.5, 0.4863], ["Si", 0.8333, 0.8333, 0.4863], ["Si", 0.6667, 1.0, 0.4863], ["Si", 0.8333, 0.3333, 0.4863], ["Si", 0.0, 0.6667, 0.4863], ["Si", 0.0, 0.1667, 0.4863], ["C", 0.1667, 0.6667, 0.4725], ["C", 0.3333, 0.0, 0.4725], ["C", 0.1667, 0.1667, 0.4725], ["C", 0.3333, 0.5, 0.4725], ["C", 0.5, 0.8333, 0.4725], ["C", 0.5, 0.3333, 0.4725], ["C", 0.6667, 0.6667, 0.4725], ["C", 0.8333, 0.0, 0.4725], ["C", 0.6667, 0.1667, 0.4725], ["C", 0.8333, 0.5, 0.4725], ["C", 0.0, 0.8333, 0.4725], ["C", 0.0, 0.3333, 0.4725], ["Si", 0.1667, 0.6667, 0.4315], ["Si", 0.3333, 0.0, 0.4315], ["Si", 0.1667, 0.1667, 0.4315], ["Si", 0.3333, 0.5, 0.4315], ["Si", 0.5, 0.8333, 0.4315], ["Si", 0.5, 0.3333, 0.4315], ["Si", 0.6667, 0.6667, 0.4315], ["Si", 0.8333, 0.0, 0.4315], ["Si", 0.6667, 0.1667, 0.4315], ["Si", 0.8333, 0.5, 0.4315], ["Si", 0.0, 0.8333, 0.4315], ["Si", 0.0, 0.3333, 0.4315], ["C", 1.0, 0.5, 0.418], ["C", 0.1667, 0.8333, 0.418], ["C", 0.0, 0.0, 0.418], ["C", 0.1667, 0.3333, 0.418], ["C", 0.3333, 0.6667, 0.418], ["C", 0.3333, 0.1667, 0.418], ["C", 0.5, 0.5, 0.418], ["C", 0.6667, 0.8333, 0.418], ["C", 0.5, 1.0, 0.418], ["C", 0.6667, 0.3333, 0.418], ["C", 0.8333, 0.6667, 0.418], ["C", 0.8333, 0.1667, 0.418], ["Si", 1.0, 0.5, 0.3768], ["Si", 0.1667, 0.8333, 0.3768], ["Si", 0.0, 0.0, 0.3768], ["Si", 0.1667, 0.3333, 0.3768], ["Si", 0.3333, 0.6667, 0.3768], ["Si", 0.3333, 0.1667, 0.3768], ["Si", 0.5, 0.5, 0.3768], ["Si", 0.6667, 0.8333, 0.3768], ["Si", 0.5, 1.0, 0.3768], ["Si", 0.6667, 0.3333, 0.3768], ["Si", 0.8333, 0.6667, 0.3768], ["Si", 0.8333, 0.1667, 0.3768], ["C", 0.1667, 0.6667, 0.3631], ["C", 0.3333, 0.0, 0.3631], ["C", 0.1667, 0.1667, 0.3631], ["C", 0.3333, 0.5, 0.3631], ["C", 0.5, 0.8333, 0.3631], ["C", 0.5, 0.3333, 0.3631], ["C", 0.6667, 0.6667, 0.3631], ["C", 0.8333, 0.0, 0.3631], ["C", 0.6667, 0.1667, 0.3631], ["C", 0.8333, 0.5, 0.3631], ["C", 0.0, 0.8333, 0.3631], ["C", 0.0, 0.3333, 0.3631], ["H", 0.1667, 0.6667, 0.3398], ["H", 0.3333, 0.0, 0.3398], ["H", 0.1667, 0.1667, 0.3398], ["H", 0.3333, 0.5, 0.3398], ["H", 0.5, 0.8333, 0.3398], ["H", 0.5, 0.3333, 0.3398], ["H", 0.6667, 0.6667, 0.3398], ["H", 0.8333, 0.0, 0.3398], ["H", 0.6667, 0.1667, 0.3398], ["H", 0.8333, 0.5, 0.3398], ["H", 0.0, 0.8333, 0.3398], ["H", 0.0, 0.3333, 0.3398], ["Si", 0.998, 0.5016, 0.0005], ["Si", 0.162, 0.8326, 0.9989], ["Si", 0.9953, 0.0071, 0.0001], ["Si", 0.1669, 0.3387, 0.0014], ["Si", 0.3263, 0.6546, 0.9983], ["Si", 0.3338, 0.1674, 0.9994], ["Si", 0.5004, 0.4974, 0.0009], ["Si", 0.6621, 0.8288, 0.003], ["Si", 0.4952, 0.9958, 0.9988], ["Si", 0.6672, 0.3261, 0.9995], ["Si", 0.8275, 0.6728, 0.9997], ["Si", 0.829, 0.1632, 0.0015], ["C", 0.1653, 0.6669, 0.0129], ["C", 0.3305, 0.9987, 0.0124], ["C", 0.167, 0.169, 0.0129], ["C", 0.3342, 0.4985, 0.015], ["C", 0.4932, 0.8287, 0.0123], ["C", 0.5018, 0.3302, 0.0133], ["C", 0.6628, 0.6644, 0.0154], ["C", 0.8278, 0.9974, 0.015], ["C", 0.6616, 0.1605, 0.0142], ["C", 0.8295, 0.5019, 0.012], ["C", 0.998, 0.8373, 0.0125], ["C", 0.9966, 0.3334, 0.0143], ["Si", 0.1669, 0.6668, 0.0542], ["Si", 0.333, 0.9999, 0.0541], ["Si", 0.1671, 0.1671, 0.0544], ["Si", 0.3336, 0.5001, 0.0551], ["Si", 0.498, 0.8323, 0.0544], ["Si", 0.5006, 0.3326, 0.0545], ["Si", 0.6659, 0.6658, 0.0555], ["Si", 0.8325, 0.9996, 0.0554], ["Si", 0.6652, 0.1651, 0.0549], ["Si", 0.8321, 0.5005, 0.0541], ["Si", 0.9997, 0.8343, 0.0542], ["Si", 0.9996, 0.3337, 0.055], ["C", 0.1667, 0.5, 0.0683], ["C", 0.3333, 0.8333, 0.0683], ["C", 0.1667, 1.0, 0.0683], ["C", 0.3333, 0.3333, 0.0683], ["C", 0.5, 0.6667, 0.0683], ["C", 0.5, 0.1667, 0.0683], ["C", 0.6667, 0.5, 0.0683], ["C", 0.8333, 0.8333, 0.0683], ["C", 0.6667, 1.0, 0.0683], ["C", 0.8333, 0.3333, 0.0683], ["C", 0.0, 0.6667, 0.0683], ["C", 0.0, 0.1667, 0.0683], ["Si", 0.1667, 0.5, 0.1095], ["Si", 0.3333, 0.8333, 0.1095], ["Si", 0.1667, 1.0, 0.1095], ["Si", 0.3333, 0.3333, 0.1095], ["Si", 0.5, 0.6667, 0.1095], ["Si", 0.5, 0.1667, 0.1095], ["Si", 0.6667, 0.5, 0.1095], ["Si", 0.8333, 0.8333, 0.1095], ["Si", 0.6667, 1.0, 0.1095], ["Si", 0.8333, 0.3333, 0.1095], ["Si", 0.0, 0.6667, 0.1095], ["Si", 0.0, 0.1667, 0.1095], ["C", 0.1667, 0.6667, 0.1232], ["C", 0.3333, 0.0, 0.1232], ["C", 0.1667, 0.1667, 0.1232], ["C", 0.3333, 0.5, 0.1232], ["C", 0.5, 0.8333, 0.1232], ["C", 0.5, 0.3333, 0.1232], ["C", 0.6667, 0.6667, 0.1232], ["C", 0.8333, 0.0, 0.1232], ["C", 0.6667, 0.1667, 0.1232], ["C", 0.8333, 0.5, 0.1232], ["C", 0.0, 0.8333, 0.1232], ["C", 0.0, 0.3333, 0.1232], ["Si", 0.1667, 0.6667, 0.1642], ["Si", 0.3333, 0.0, 0.1642], ["Si", 0.1667, 0.1667, 0.1642], ["Si", 0.3333, 0.5, 0.1642], ["Si", 0.5, 0.8333, 0.1642], ["Si", 0.5, 0.3333, 0.1642], ["Si", 0.6667, 0.6667, 0.1642], ["Si", 0.8333, 0.0, 0.1642], ["Si", 0.6667, 0.1667, 0.1642], ["Si", 0.8333, 0.5, 0.1642], ["Si", 0.0, 0.8333, 0.1642], ["Si", 0.0, 0.3333, 0.1642], ["C", 1.0, 0.5, 0.1778], ["C", 0.1667, 0.8333, 0.1778], ["C", 0.0, 0.0, 0.1778], ["C", 0.1667, 0.3333, 0.1778], ["C", 0.3333, 0.6667, 0.1778], ["C", 0.3333, 0.1667, 0.1778], ["C", 0.5, 0.5, 0.1778], ["C", 0.6667, 0.8333, 0.1778], ["C", 0.5, 1.0, 0.1778], ["C", 0.6667, 0.3333, 0.1778], ["C", 0.8333, 0.6667, 0.1778], ["C", 0.8333, 0.1667, 0.1778], ["Si", 1.0, 0.5, 0.2189], ["Si", 0.1667, 0.8333, 0.2189], ["Si", 0.0, 0.0, 0.2189], ["Si", 0.1667, 0.3333, 0.2189], ["Si", 0.3333, 0.6667, 0.2189], ["Si", 0.3333, 0.1667, 0.2189], ["Si", 0.5, 0.5, 0.2189], ["Si", 0.6667, 0.8333, 0.2189], ["Si", 0.5, 1.0, 0.2189], ["Si", 0.6667, 0.3333, 0.2189], ["Si", 0.8333, 0.6667, 0.2189], ["Si", 0.8333, 0.1667, 0.2189], ["C", 0.1667, 0.6667, 0.2326], ["C", 0.3333, 0.0, 0.2326], ["C", 0.1667, 0.1667, 0.2326], ["C", 0.3333, 0.5, 0.2326], ["C", 0.5, 0.8333, 0.2326], ["C", 0.5, 0.3333, 0.2326], ["C", 0.6667, 0.6667, 0.2326], ["C", 0.8333, 0.0, 0.2326], ["C", 0.6667, 0.1667, 0.2326], ["C", 0.8333, 0.5, 0.2326], ["C", 0.0, 0.8333, 0.2326], ["C", 0.0, 0.3333, 0.2326], ["H", 0.1667, 0.6667, 0.2559], ["H", 0.3333, 0.0, 0.2559], ["H", 0.1667, 0.1667, 0.2559], ["H", 0.3333, 0.5, 0.2559], ["H", 0.5, 0.8333, 0.2559], ["H", 0.5, 0.3333, 0.2559], ["H", 0.6667, 0.6667, 0.2559], ["H", 0.8333, 0.0, 0.2559], ["H", 0.6667, 0.1667, 0.2559], ["H", 0.8333, 0.5, 0.2559], ["H", 0.0, 0.8333, 0.2559], ["H", 0.0, 0.3333, 0.2559], ["N", 0.5574, 0.8455, 0.9096], ["N", 0.3254, 0.6293, 0.9609], ["O", 0.4868, 0.2791, 0.9169], ["O", 0.1162, 0.4737, 0.9257], ["O", 0.266, 0.0311, 0.6733], ["O", 0.7016, 0.2779, 0.6869], ["O", 0.2956, 0.421, 0.9221], ["B", 0.5203, 0.7593, 0.6447], ["B", 0.6599, 0.592, 0.8702], ["N", 0.8531, 0.3521, 0.8246], ["B", 0.4754, 0.8982, 0.8939], ["O", 0.8593, 0.3509, 0.9273], ["B", 0.7439, 0.7683, 0.9508], ["O", 0.4345, 0.5194, 0.7767], ["N", 0.7821, 0.126, 0.7372], ["N", 0.6869, 0.4997, 0.6848], ["B", 0.0992, 0.2255, 0.7827], ["Ga", 0.9916, 0.3134, 0.6509], ["O", 0.8075, 0.6546, 0.8707], ["Ga", 0.2008, 0.7149, 0.7968], ["Ga", 0.029, 0.6057, 0.7375], ["B", 0.1014, 0.8559, 0.7341], ["Ga", 0.5123, 0.1306, 0.8591], ["Ga", 0.7972, 0.6914, 0.6685], ["O", 0.6487, 0.8256, 0.6297], ["Ga", 0.8591, 0.252, 0.7073], ["O", 0.7789, 0.9735, 0.8828], ["Ga", 0.8315, 0.4538, 0.7922], ["N", 0.4158, 0.2133, 0.7814], ["O", 0.91, 0.8757, 0.6786], ["O", 0.6472, 0.309, 0.6319], ["O", 0.5352, 0.404, 0.7295], ["O", 0.8348, 0.1524, 0.6733], ["O", 0.1982, 0.8738, 0.6317], ["B", 0.5572, 0.3646, 0.8923], ["Ga", 0.2649, 0.6312, 0.8634], ["B", 0.7027, 0.8778, 0.9046], ["Ga", 0.4648, 0.0719, 0.7909], ["B", 0.7883, 0.2664, 0.9513], ["O", 0.5833, 0.5037, 0.8936], ["O", 0.0389, 0.0859, 0.7905], ["O", 0.3511, 0.1785, 0.9634], ["Ga", 0.8378, 0.9726, 0.7969], ["N", 0.7257, 0.5466, 0.7831], ["N", 0.1023, 0.8099, 0.8427], ["B", 0.2359, 0.9246, 0.8305], ["B", 0.1797, 0.4803, 0.7043], ["O", 0.7467, 0.864, 0.7634], ["B", 0.7568, 0.1987, 0.8197], ["N", 0.7631, 0.8041, 0.9215], ["N", 0.8352, 0.1704, 0.9636], ["O", 0.1644, 0.341, 0.6324], ["O", 0.7276, 0.2869, 0.7682], ["B", 0.2694, 0.0079, 0.6442], ["Ga", 0.9311, 0.8067, 0.8433], ["B", 0.7609, 0.4195, 0.6951], ["O", 0.6907, 0.661, 0.7215], ["O", 0.977, 0.0382, 0.9658], ["O", 0.538, 0.7622, 0.674], ["O", 0.5873, 0.6199, 0.8493], ["Ga", 0.4802, 0.7896, 0.9454], ["N", 0.2898, 0.9117, 0.8031], ["O", 0.0297, 0.5765, 0.7774], ["O", 0.3561, 0.2905, 0.6764], ["Ga", 0.7798, 0.7058, 0.7582], ["O", 0.103, 0.1199, 0.6749], ["B", 0.926, 0.0323, 0.8768], ["O", 0.6011, 0.1341, 0.8244], ["O", 0.8774, 0.4666, 0.7135], ["O", 0.8299, 0.6593, 0.6319], ["Ga", 0.2426, 0.4696, 0.7634], ["O", 0.1569, 0.0012, 0.7339], ["B", 0.445, 0.6952, 0.6975], ["O", 0.6562, 0.8126, 0.9666], ["O", 0.5735, 0.0275, 0.7654], ["Ga", 0.1023, 0.3103, 0.898], ["Ga", 0.6848, 0.1574, 0.6512], ["B", 0.9944, 0.9924, 0.6619], ["O", 0.3175, 0.0324, 0.8519], ["O", 0.0103, 0.1712, 0.8684], ["O", 0.1812, 0.5972, 0.8278], ["O", 0.3316, 0.138, 0.6287], ["O", 0.2673, 0.9677, 0.9207], ["O", 0.9641, 0.7577, 0.7451], ["Ga", 0.5426, 0.4048, 0.7707], ["Ga", 0.5448, 0.3751, 0.6555], ["O", 0.1554, 0.4376, 0.8672], ["Ga", 0.0429, 0.3966, 0.8306], ["O", 0.9965, 0.5083, 0.9652], ["O", 0.5252, 0.0131, 0.6318], ["O", 0.17, 0.7838, 0.7246], ["O", 0.1537, 0.8324, 0.9638], ["B", 0.9918, 0.4523, 0.9385], ["O", 0.1746, 0.3613, 0.9664], ["N", 0.054, 0.7498, 0.9133], ["O", 0.1497, 0.5038, 0.7326], ["O", 0.383, 0.6872, 0.6318], ["O", 0.802, 0.1087, 0.8107], ["O", 0.9811, 0.9381, 0.8778], ["O", 0.5225, 0.0491, 0.896], ["O", 0.8362, 0.1913, 0.6251], ["O", 0.683, 0.2933, 0.964], ["B", 0.4453, 0.6416, 0.7899], ["O", 0.4887, 0.9816, 0.9619], ["O", 0.5915, 0.3173, 0.8687], ["O", 0.4827, 0.7663, 0.7232], ["N", 0.3417, 0.8055, 0.8802], ["O", 0.5399, 0.7275, 0.8102], ["O", 0.333, 0.6615, 0.7797], ["O", 0.8134, 0.7054, 0.9648], ["B", 0.2358, 0.4802, 0.945], ["Ga", 0.2517, 0.134, 0.7603], ["Ga", 0.3984, 0.3518, 0.9416], ["B", 0.153, 0.8474, 0.9343], ["B", 0.647, 0.7221, 0.8269], ["Ga", 0.4478, 0.0969, 0.9336], ["O", 0.001, 0.4772, 0.6333], ["N", 0.4892, 0.4882, 0.6343], ["B", 0.9399, 0.1304, 0.9504], ["Ga", 0.6444, 0.9224, 0.7387], ["O", 0.5143, 0.497, 0.9658], ["Ga", 0.3301, 0.4498, 0.6578], ["Ga", 0.9014, 0.7735, 0.9044], ["O", 0.1149, 0.3478, 0.7964], ["O", 0.0567, 0.3769, 0.6899], ["N", 0.3187, 0.5499, 0.6911], ["O", 0.9864, 0.9951, 0.632], ["B", 0.2435, 0.1492, 0.6763], ["B", 0.6263, 0.5199, 0.7143], ["N", 0.7945, 0.8221, 0.8225], ["B", 0.7015, 0.1592, 0.7575], ["O", 0.1813, 0.268, 0.7567], ["O", 0.994, 0.1675, 0.924], ["Ga", 0.1872, 0.8523, 0.881]]}, "definitions": "The barrier for holes is the channel's valence edge less the insulator's, and that for electrons is the insulator's conduction edge less the channel's. By our own rule, the glass's valence edge passes over one filled level for every 20 anions, which in oxides usually puts it 0.2 to 0.7 eV under the highest, and with nitrogen can put it further. Its conduction edge passes over up to as many empty levels that are spread over fewer than ten atoms.", "run_times": ["r²SCAN and HSE06 on the channel's crystal (8 atoms): 8 s on 16 vCPUs (Intel Xeon).", "melt, quench and vibrations of the glass with PET-MAD, 6 runs (132 atoms): 2,709 to 4,520 s each on 4 vCPUs (AMD EPYC).", "r²SCAN relaxation of the glass in the DFT code, 6 runs (132 atoms): 322 to 1,411 s each on 16 vCPUs (Intel Xeon).", "levels of the glass in the DFT code, once with HSE06 and twice with dielectric-dependent PBE0, 6 runs (132 atoms): 458 to 920 s each on 16 vCPUs (Intel Xeon).", "melt and quench of the insulator on the channel with PET-MAD, 10 runs (302 atoms): 1,261 to 3,010 s each on 16 vCPUs (AMD EPYC, Intel Xeon).", "r²SCAN relaxation of the stack in the DFT code, 10 runs (398 atoms): 265 to 809 s each on 16 vCPUs (Intel Xeon)."]}